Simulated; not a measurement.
{"series": "Ions by the loss of Cp from MoCp2(OMe)ₙ, in the gas", "what_changes": "the number of OMe ligands, n", "about": "These values are gathered from the members' own records, and the series may have further members that aren't given here. A pair of members is compared in the methods that have both. The methods disagree on it if two put it in opposite orders, each by more than any stated margin, and it's otherwise too close to tell if one is within that margin. Signs are counted likewise. A percentage is null where the mean size is within the margin. Agreement between methods doesn't show that they're right.", "quantities": [{"quantity": "the threshold at 0 K of dissociative attachment, with the electron on what is lost, in eV", "methods_and_checks": ["A threshold is the least energy that an electron has to bring for the parts at rest, with no barrier or resonance calculated, and a negative one means that the step gives out energy. Single points in PySCF, in a triple-zeta basis with diffuse functions (quadruple zeta for CCSD(T)), on ωB97X-D3(BJ) structures, with a shared spin–orbit shift and, unless the value is vertical, zero-point energy. A member may never have been made. Each ion has the lowest form that any start reached. Other isomers weren't searched for, and may lie lower. Thresholds of attachment aren't checked against measurements."], "members": [{"member": "e⁻ + MoCp2 → MoCp + Cp⁻", "ωB97M-V": 3.65, "PBE0-D3(BJ)": 3.58, "r²SCAN-D4": 3.45, "B2GP-PLYP-D3(BJ)": 3.86}, {"member": "e⁻ + MoCp2(OMe) → MoCp(OMe) + Cp⁻", "ωB97M-V": 1.45, "PBE0-D3(BJ)": 1.37, "r²SCAN-D4": 1.41, "B2GP-PLYP-D3(BJ)": 1.55}, {"member": "e⁻ + MoCp2(OMe)2 → MoCp(OMe)2 + Cp⁻", "ωB97M-V": 0.44, "PBE0-D3(BJ)": 0.53, "r²SCAN-D4": 0.58, "B2GP-PLYP-D3(BJ)": 0.87}], "agreement": {"margin": 0.05, "all methods": {"on_each_member's_sign": {"agree": 3, "disagree": 0}, "on_each_pair's_order": {"agree": 3, "disagree": 0}}, "PBE0-D3(BJ) against ωB97M-V": {"on_each_member's_sign": {"agree": 3, "disagree": 0}, "on_each_pair's_order": {"agree": 3, "disagree": 0}, "mean_difference": -0.02, "mean_absolute_difference_as_percent_of_the_mean_size": 4.3, "mean_absolute_difference_in_changes_between_members_as_percent_of_their_mean_size": 5.3}, "r²SCAN-D4 against ωB97M-V": {"on_each_member's_sign": {"agree": 3, "disagree": 0}, "on_each_pair's_order": {"agree": 3, "disagree": 0}, "mean_difference": -0.0333, "mean_absolute_difference_as_percent_of_the_mean_size": 6.9, "mean_absolute_difference_in_changes_between_members_as_percent_of_their_mean_size": 10.6}, "B2GP-PLYP-D3(BJ) against ωB97M-V": {"on_each_member's_sign": {"agree": 3, "disagree": 0}, "on_each_pair's_order": {"agree": 3, "disagree": 0}, "mean_difference": 0.247, "mean_absolute_difference_as_percent_of_the_mean_size": 13.4, "mean_absolute_difference_in_changes_between_members_as_percent_of_their_mean_size": 10.3}}}, {"quantity": "the threshold at 0 K of dissociative ionisation, in eV", "methods_and_checks": ["A threshold is the least energy that an electron has to bring for the parts at rest, with no barrier or resonance calculated, and a negative one means that the step gives out energy. Single points in PySCF, in a triple-zeta basis with diffuse functions (quadruple zeta for CCSD(T)), on ωB97X-D3(BJ) structures, with a shared spin–orbit shift and, unless the value is vertical, zero-point energy. A member may never have been made. Each ion has the lowest form that any start reached. Other isomers weren't searched for, and may lie lower. The check that follows covers only the members that are marked as within it. On 16 measured thresholds of dissociative ionisation (of halomethanes, three hydrides and three carbonyls), ωB97M-V is off by a mean of 0.25 eV (2.1%), which passes the limit of 3% that was set beforehand, as do its trends."], "members": [{"member": "e⁻ + MoCp2 → MoCp⁺ + Cp + 2 e⁻", "ωB97M-V": 11.18, "PBE0-D3(BJ)": 11.1, "r²SCAN-D4": 11.06, "B2GP-PLYP-D3(BJ)": 11.33}, {"member": "e⁻ + MoCp2(OMe) → MoCp(OMe)⁺ + Cp + 2 e⁻", "ωB97M-V": 9.23, "PBE0-D3(BJ)": 8.99, "r²SCAN-D4": 8.95, "B2GP-PLYP-D3(BJ)": 9.33}, {"member": "e⁻ + MoCp2(OMe)2 → MoCp(OMe)2⁺ + Cp + 2 e⁻", "ωB97M-V": 7.98, "PBE0-D3(BJ)": 7.99, "r²SCAN-D4": 7.98, "B2GP-PLYP-D3(BJ)": 8.2}], "agreement": {"margin": 0.05, "all methods": {"on_each_member's_sign": {"agree": 3, "disagree": 0}, "on_each_pair's_order": {"agree": 3, "disagree": 0}}, "PBE0-D3(BJ) against ωB97M-V": {"on_each_member's_sign": {"agree": 3, "disagree": 0}, "on_each_pair's_order": {"agree": 3, "disagree": 0}, "mean_difference": -0.103, "mean_absolute_difference_as_percent_of_the_mean_size": 1.2, "mean_absolute_difference_in_changes_between_members_as_percent_of_their_mean_size": 7.8}, "r²SCAN-D4 against ωB97M-V": {"on_each_member's_sign": {"agree": 3, "disagree": 0}, "on_each_pair's_order": {"agree": 3, "disagree": 0}, "mean_difference": -0.133, "mean_absolute_difference_as_percent_of_the_mean_size": 1.4, "mean_absolute_difference_in_changes_between_members_as_percent_of_their_mean_size": 8.8}, "B2GP-PLYP-D3(BJ) against ωB97M-V": {"on_each_member's_sign": {"agree": 3, "disagree": 0}, "on_each_pair's_order": {"agree": 3, "disagree": 0}, "mean_difference": 0.157, "mean_absolute_difference_as_percent_of_the_mean_size": 1.7, "mean_absolute_difference_in_changes_between_members_as_percent_of_their_mean_size": 3.7}}}, {"quantity": "the threshold at 0 K of dissociative attachment, with the electron on what remains, in eV", "methods_and_checks": ["A threshold is the least energy that an electron has to bring for the parts at rest, with no barrier or resonance calculated, and a negative one means that the step gives out energy. Single points in PySCF, in a triple-zeta basis with diffuse functions (quadruple zeta for CCSD(T)), on ωB97X-D3(BJ) structures, with a shared spin–orbit shift and, unless the value is vertical, zero-point energy. A member may never have been made. Each ion has the lowest form that any start reached. Other isomers weren't searched for, and may lie lower. Thresholds of attachment aren't checked against measurements."], "members": [{"member": "e⁻ + MoCp2 → MoCp⁻ + Cp", "ωB97M-V": 4.49, "PBE0-D3(BJ)": 4.34, "r²SCAN-D4": 4.07, "B2GP-PLYP-D3(BJ)": 4.75}, {"member": "e⁻ + MoCp2(OMe) → MoCp(OMe)⁻ + Cp", "note": "In the reference determinant of B2GP-PLYP-D3(BJ), MoCp(OMe)⁻ is a mixture of spins (⟨S²⟩ is 1.50, against 0.75 for a pure doublet), which makes B2GP-PLYP-D3(BJ) less sure. In B2GP-PLYP-D3(BJ), MoCp(OMe)⁻ slid away from the electronic state that it started in.", "ωB97M-V": 2.82, "PBE0-D3(BJ)": 2.81, "r²SCAN-D4": 2.74, "B2GP-PLYP-D3(BJ)": 3.31}, {"member": "e⁻ + MoCp2(OMe)2 → MoCp(OMe)2⁻ + Cp", "ωB97M-V": 1.49, "PBE0-D3(BJ)": 1.51, "r²SCAN-D4": 1.53, "B2GP-PLYP-D3(BJ)": 1.96}], "agreement": {"margin": 0.05, "all methods": {"on_each_member's_sign": {"agree": 3, "disagree": 0}, "on_each_pair's_order": {"agree": 3, "disagree": 0}}, "PBE0-D3(BJ) against ωB97M-V": {"on_each_member's_sign": {"agree": 3, "disagree": 0}, "on_each_pair's_order": {"agree": 3, "disagree": 0}, "mean_difference": -0.0467, "mean_absolute_difference_as_percent_of_the_mean_size": 2.0, "mean_absolute_difference_in_changes_between_members_as_percent_of_their_mean_size": 5.7}, "r²SCAN-D4 against ωB97M-V": {"on_each_member's_sign": {"agree": 3, "disagree": 0}, "on_each_pair's_order": {"agree": 3, "disagree": 0}, "mean_difference": -0.153, "mean_absolute_difference_as_percent_of_the_mean_size": 6.1, "mean_absolute_difference_in_changes_between_members_as_percent_of_their_mean_size": 15.3}, "B2GP-PLYP-D3(BJ) against ωB97M-V": {"on_each_member's_sign": {"agree": 3, "disagree": 0}, "on_each_pair's_order": {"agree": 3, "disagree": 0}, "mean_difference": 0.407, "mean_absolute_difference_as_percent_of_the_mean_size": 13.9, "mean_absolute_difference_in_changes_between_members_as_percent_of_their_mean_size": 7.7}}}]}